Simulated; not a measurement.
{"formula": "PdGe", "space_group": "P6_3/mmc", "property": "relaxed structure and formation energy", "method": {"name": "r²SCAN", "program": "dft", "known_error": "On alloys and other crystals with few anions or none in our tests, it missed measured formation enthalpies by 0.05 eV per atom and volumes by 1.5% on average. Its competing phases and elements may have used any of our builds. Put on one zero, their energies agreed within 0.13 meV per atom in nine of ten, but about one magnetic run in fifty ended in another state."}, "notes": ["A learned potential took the relaxation's first steps, and DFT finished it. No distortion of lower symmetry was looked for, except any that an order of spins or orbitals brings, so the crystal may be unstable against one.", "The hull is built from a list of measured and predicted phases of these elements, in the same method. Most of those were relaxed by a learned potential and then loosely by DFT, which in a few left the potential's cell as it was.", "In our tests the cohesive energies of 22 transition metals missed by 0.4 eV per atom on average, and a compound carries its elements' errors in proportion.", "The states at the Fermi level are averaged over about 0.1 eV.", "The formation energy is relative to fcc Pd (ferromagnetic in r²SCAN, unlike the real metal; the moments lower that metal by about 10 meV per Pd atom) and diamond Ge."], "structure": {"cell": {"a": 3.691, "c": 5.71}, "sites": [["Pd", "2a", 0, 0, 0], ["Ge", "2c", "1/3", "2/3", 0.25]], "relaxed_in": "r²SCAN", "before_relaxation": {"source": "a calculated one from the Open Quantum Materials Database", "space_group": "P6_3/mmc", "cell": {"a": 3.85, "c": 5.472}, "sites": [["Pd", "2a", 0, 0, 0], ["Ge", "2c", "1/3", "2/3", 0.25]]}}, "values": {"formation_energy_eV_per_atom": -0.32, "energy_above_hull_meV_per_atom": 98, "cohesive_energy_eV_per_atom": 4.31, "band_gap_eV": 0.0, "states_at_fermi_level_per_eV_per_atom": 0.39, "unenhanced_sommerfeld_coefficient_mJ_per_K2_per_mol_of_atoms": 0.92, "density_g_per_cm3": 8.83, "volume_Å3_per_atom": 16.84, "magnetic_order": "none", "dimensions_of_bonding": 3, "is_polar": false, "nearest_neighbours_Å": {"Pd–Ge": 2.56}, "neighbours": {"Pd": "6 Ge at 2.56 Å and 2 Pd at 2.85 Å", "Ge": "6 Pd at 2.56 Å [distorted trigonal prism]"}, "shortest_distances_of_other_pairs_Å": {"Ge–Ge": 3.56}, "lowest_mixture_of_other_formulas": [{"formula": "Pd2Ge", "space_group": "P-62m", "share_of_atoms": 0.75, "formation_energy_eV_per_atom": -0.522, "structure_is_from": "the Materials Project"}, {"formula": "Ge", "share_of_atoms": 0.25}], "energy_above_that_mixture_meV_per_atom": 71}, "measured": ["Measured on GePd (Pnma): volume 15.75 Å³/atom (diffraction)."], "notes_on_the_results": {"notes": ["The crystal lies 98 meV per atom above another structure of this formula, a measured one (COD 1541126) in space group Pnma. That structure has a formation energy of −0.418 eV per atom and 16.1 Å³ per atom, and is listed with 8 atoms in its primitive cell. On its own mesh of k-points, that structure's gap is zero in r²SCAN.", "No lower state came from starting with parallel spins."]}, "run_times": {"relaxation_and_ground_state": ["The learned potential PET-MAD, first guess at the structure, which DFT may not use (4 atoms): 12 s on 4 vCPUs (Intel Xeon).", "r²SCAN single point, 4 runs (4 atoms): from 7 s (600 k-points, light settings) to 10 s (600 k-points, spin-polarised, light settings) on 4 vCPUs (AMD EPYC), summing to 32 s.", "r²SCAN relaxation (4 atoms, 700 k-points, 10 steps): 20 s on 4 vCPUs (AMD EPYC).", "r²SCAN relaxation (4 atoms, 3,888 k-points, 6 steps): 13 s on 16 vCPUs (AMD EPYC).", "r²SCAN single point with band energies (4 atoms, 847 k-points, bands at 259 k-points): 11 s on 4 vCPUs (AMD EPYC).", "Together these used 8.5 vCPU-minutes."]}}